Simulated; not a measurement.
{"material": "amorphous Al₂O₃ on monolayer MoTe₂", "family": "amorphous insulators on monolayer channels", "design": {"channel": "MoTe2", "host": "Al", "guest": null, "share": 0.2, "nitrogen": 0}, "what": "one periodic stack of amorphous Al₂O₃ and monolayer MoTe₂, with two interfaces", "formula": "Al68Mo12H8O106Te24", "method": "A stack is periodic, with one perfect trigonal prismatic sheet of 12 formula units between the two faces of a film of the insulator. The film was melted and quenched alone by the learned potential PET-MAD, with every mass set to 25 u, and four hydrogens on each face, which extra anions balance (two H₂O in an oxide). Restraints kept it within 21 Å, the anions apart, and each hydrogen on an anion near its face. That potential, with D3's dispersion, laid the sheet on the film and set the stack's height. Then r²SCAN+rVV10 relaxed its atoms for up to about eight steps at Γ, and r²SCAN at one other k-point lined up the sheet and the film's middle by the potentials at their atoms. The insulator's edges are medians over 6 cells of the glass alone, which PET-MAD quenched and r²SCAN relaxed. They are from PBE0 with 1/ε∞ of exact exchange, in one snapshot of PET-MAD's zero-point and 300 K vibrations. The sheet is cut from the 2H crystal, as r²SCAN+rVV10 relaxes that. Its edges are the free sheet's in HSE06, each moved as spin–orbit coupling moves r²SCAN's. The code is our DFT code, but for the crystal, the spin–orbit shifts and the glass's ε∞, which are VASP's.", "check_against_measurements": {"summary": "This method failed its check, against 20 barriers for holes by photoemission on MoS₂ and WS₂ of one or more layers. A change of insulator was 1.31 eV off (root mean square), where 0.5 was allowed and predicting no change gives 1.28. The values were 1.0 eV off, and the worst, one each of TiO₂ and ZnO, 2.5 eV. Three changes of channel on silica were 0.95 eV off, against 0.57. Six conduction edges by internal photoemission were from 0.4 eV too low to 1.4 eV too high. These figures are from before hydrogen was tethered to the anions in the melt. The channel's gap, which the barrier for electrons subtracts, is unchecked, as are the density, the permittivity and the bonds.", "properties": {}}, "caveats": ["The barriers rest on the dipoles of the film's faces, which the potential and the assumed amount of hydrogen set, and the standard errors leave that out. The potential feels no long-range field, and nothing keeps a film unpolarised. So a stack's barriers are for the film's middle, between faces whose own can differ by 2 eV. An insulator that is grown on a sheet may meet it quite differently, and its screening of the sheet's gap isn't included.", "A stack has a gap if r²SCAN gives it over 0.3 eV at its one k-point. The others are averaged in, and the mean is unsound if they are the majority.", "By our own rule, a cell is partly crystallised if its cations' strongest Bragg peak is over half a perfect crystal's. Glassy ones have 0.15 to 0.4 of it, and some lie between.", "The hybrid's gaps of these glasses can miss those of real films by about 2 eV either way. Silica's is 9.9 eV against a measured 8.9 (Afanas'ev and Stesmans, 2000).", "The quick quench leaves defects in some films, such as molecules of water, or silicon with under four anions."], "this_stack": {"electron_barrier_ev": 2.125, "hole_barrier_ev": 3.751, "r2scan_gap_at_one_k_point_ev": 1.516}, "mean_of_all_stacks": {"electron_barrier_ev": 1.482, "hole_barrier_ev": 4.395, "percent_with_a_gap": 100.0}, "partly_crystallised": false, "strongest_bragg_peak_of_the_cations": 0.166, "closest_pair_across_without_hydrogen": {"atoms": "Te–O", "angstrom": 3.06}, "hydrogens_on_no_anion": 0, "oxygens_with_two_or_more_hydrogens": 0, "quench_ps": 14.7, "structure_from_learned_potential": {"lattice_angstrom": [[12.271, 0.0, 0.0], [-6.135, 10.627, 0.0], [0.0, 0.0, 25.578]], "sites_fractional": [["Mo", 0.1621, 0.6706, 0.0731], ["Te", 0.8296, 0.3372, 0.0025], ["Te", 0.8303, 0.337, 0.1433], ["Mo", 0.3284, 0.0048, 0.0723], ["Te", 0.9971, 0.6717, 0.0029], ["Te", 0.9968, 0.6713, 0.1437], ["Mo", 0.1618, 0.1702, 0.0725], ["Te", 0.8293, 0.8392, 0.0035], ["Te", 0.829, 0.8381, 0.1431], ["Mo", 0.3293, 0.5038, 0.0719], ["Te", 0.9942, 0.1696, 0.002], ["Te", 0.9955, 0.1701, 0.1426], ["Mo", 0.4958, 0.8369, 0.0729], ["Te", 0.1624, 0.5043, 0.002], ["Te", 0.1636, 0.5037, 0.1422], ["Mo", 0.4956, 0.337, 0.0725], ["Te", 0.1613, 0.0032, 0.0022], ["Te", 0.1629, 0.0049, 0.1431], ["Mo", 0.6621, 0.6709, 0.0726], ["Te", 0.3286, 0.3364, 0.002], ["Te", 0.3288, 0.3373, 0.1423], ["Mo", 0.8284, 0.0049, 0.0733], ["Te", 0.4961, 0.6714, 0.002], ["Te", 0.4947, 0.6695, 0.1427], ["Mo", 0.6625, 0.1712, 0.0732], ["Te", 0.3281, 0.8362, 0.003], ["Te", 0.3304, 0.8401, 0.1419], ["Mo", 0.8312, 0.5048, 0.0732], ["Te", 0.4961, 0.1703, 0.0022], ["Te", 0.4952, 0.1709, 0.1429], ["Mo", 0.9966, 0.8379, 0.0734], ["Te", 0.6636, 0.5039, 0.0028], ["Te", 0.6627, 0.5036, 0.1424], ["Mo", 0.9961, 0.3372, 0.0723], ["Te", 0.6616, 0.0045, 0.0038], ["Te", 0.6615, 0.0041, 0.1435], ["Al", 0.7936, 0.561, 0.8426], ["Al", 0.6997, 0.4645, 0.5561], ["O", 0.3777, 0.9709, 0.814], ["Al", 0.7189, 0.8487, 0.6165], ["O", 0.3145, 0.9853, 0.3905], ["Al", 0.0425, 0.1737, 0.401], ["O", 0.5465, 0.3135, 0.7405], ["O", 0.5851, 0.9261, 0.8025], ["O", 0.9246, 0.6728, 0.8042], ["Al", 0.2552, 0.2012, 0.3339], ["O", 0.3181, 0.4822, 0.6837], ["Al", 0.9154, 0.8745, 0.4248], ["O", 0.642, 0.2959, 0.3568], ["O", 0.5394, 0.0648, 0.3623], ["O", 0.1449, 0.0799, 0.2977], ["O", 0.232, 0.8748, 0.7233], ["O", 0.7944, 0.2719, 0.4244], ["Al", 0.7898, 0.963, 0.3634], ["Al", 0.9188, 0.2012, 0.2981], ["O", 0.6673, 0.1692, 0.7863], ["O", 0.6905, 0.1851, 0.6055], ["O", 0.9952, 0.9236, 0.5866], ["O", 0.0649, 0.1303, 0.5437], ["O", 0.5156, 0.7536, 0.5275], ["O", 0.8219, 0.0152, 0.5998], ["O", 0.4925, 0.1564, 0.4505], ["O", 0.3111, 0.6772, 0.727], ["Al", 0.4862, 0.2779, 0.6245], ["O", 0.4907, 0.7105, 0.418], ["Al", 0.9669, 0.6001, 0.6305], ["O", 0.6854, 0.7964, 0.342], ["Al", 0.7196, 0.4589, 0.3575], ["O", 0.1852, 0.3493, 0.4759], ["O", 0.7631, 0.9804, 0.8923], ["Al", 0.3417, 0.8437, 0.8603], ["Al", 0.3767, 0.6162, 0.3684], ["Al", 0.9449, 0.843, 0.6579], ["Al", 0.834, 0.2172, 0.7526], ["Al", 0.2467, 0.9696, 0.7788], ["O", 0.9756, 0.4873, 0.4892], ["O", 0.2724, 0.6868, 0.251], ["O", 0.5844, 0.7515, 0.8509], ["Al", 0.5315, 0.0494, 0.4836], ["O", 0.18, 0.7767, 0.8698], ["Al", 0.0456, 0.2535, 0.5154], ["O", 0.1014, 0.9437, 0.7995], ["Al", 0.7006, 0.7366, 0.7263], ["Al", 0.1688, 0.3858, 0.3134], ["O", 0.4164, 0.2501, 0.5629], ["Al", 0.4225, 0.744, 0.4727], ["O", 0.5768, 0.5012, 0.5542], ["O", 0.9497, 0.8683, 0.4923], ["Al", 0.4072, 0.6559, 0.6794], ["Al", 0.4182, 0.3878, 0.536], ["Al", 0.0778, 0.9976, 0.5252], ["O", 0.9465, 0.765, 0.7163], ["O", 0.8997, 0.4453, 0.6001], ["O", 0.962, 0.0106, 0.38], ["Al", 0.9903, 0.9858, 0.31], ["O", 0.7258, 0.7604, 0.5627], ["O", 0.0544, 0.3244, 0.2604], ["Al", 0.126, 0.6409, 0.497], ["O", 0.3601, 0.7656, 0.3567], ["O", 0.9188, 0.3281, 0.7987], ["O", 0.3576, 0.7206, 0.8247], ["O", 0.9572, 0.1679, 0.4561], ["Al", 0.2593, 0.4804, 0.5236], ["O", 0.4156, 0.5227, 0.5036], ["O", 0.8056, 0.7002, 0.8866], ["Al", 0.6098, 0.9084, 0.8711], ["Al", 0.2221, 0.5962, 0.7974], ["O", 0.7971, 0.8028, 0.7862], ["O", 0.4504, 0.8973, 0.4525], ["O", 0.6893, 0.6863, 0.2612], ["Al", 0.2633, 0.3453, 0.64], ["O", 0.3385, 0.6905, 0.6165], ["Al", 0.2247, 0.6802, 0.3158], ["O", 0.7714, 0.8949, 0.4302], ["O", 0.3023, 0.3969, 0.5764], ["Al", 0.9966, 0.744, 0.3424], ["O", 0.1985, 0.443, 0.7886], ["O", 0.7551, 0.0754, 0.3846], ["Al", 0.5007, 0.762, 0.793], ["O", 0.6835, 0.0722, 0.4977], ["O", 0.2901, 0.3493, 0.3043], ["O", 0.7857, 0.8169, 0.6702], ["O", 0.1153, 0.6773, 0.5626], ["Al", 0.1867, 0.9063, 0.4347], ["O", 0.1143, 0.7214, 0.3233], ["Al", 0.5092, 0.0545, 0.6022], ["O", 0.6431, 0.553, 0.8309], ["O", 0.5409, 0.7042, 0.7372], ["Al", 0.6499, 0.7429, 0.4149], ["Al", 0.8015, 0.1407, 0.4493], ["O", 0.2058, 0.2438, 0.734], ["Al", 0.3009, 0.3431, 0.438], ["O", 0.3398, 0.9099, 0.6242], ["O", 0.7997, 0.231, 0.3027], ["O", 0.9043, 0.5397, 0.8802], ["O", 0.3804, 0.3045, 0.6618], ["Al", 0.7079, 0.1902, 0.3587], ["O", 0.4891, 0.9848, 0.7142], ["O", 0.9221, 0.8221, 0.3083], ["Al", 0.5804, 0.732, 0.2855], ["O", 0.217, 0.5353, 0.3392], ["O", 0.6528, 0.3844, 0.6191], ["Al", 0.6803, 0.3022, 0.7546], ["O", 0.1187, 0.6734, 0.6598], ["O", 0.7194, 0.3626, 0.5163], ["O", 0.0424, 0.2571, 0.874], ["O", 0.5459, 0.8301, 0.2523], ["O", 0.0977, 0.2272, 0.6421], ["O", 0.0124, 0.0088, 0.6743], ["Al", 0.959, 0.3996, 0.5486], ["Al", 0.4472, 0.4453, 0.3376], ["Al", 0.5274, 0.0216, 0.778], ["Al", 0.3667, 0.9993, 0.6875], ["O", 0.8915, 0.2326, 0.54], ["O", 0.9151, 0.7093, 0.613], ["O", 0.0384, 0.2642, 0.3493], ["O", 0.4553, 0.0647, 0.5382], ["Al", 0.7034, 0.7184, 0.8424], ["O", 0.1054, 0.4103, 0.5514], ["Al", 0.4807, 0.1724, 0.3807], ["O", 0.5573, 0.7513, 0.637], ["O", 0.8164, 0.6151, 0.5202], ["O", 0.2668, 0.6238, 0.4925], ["O", 0.8655, 0.5182, 0.6833], ["O", 0.7518, 0.4548, 0.7848], ["Al", 0.2326, 0.75, 0.6101], ["O", 0.7701, 0.2821, 0.7047], ["O", 0.6912, 0.5888, 0.7271], ["O", 0.8471, 0.5961, 0.3279], ["O", 0.3853, 0.2953, 0.4762], ["Al", 0.051, 0.1524, 0.7071], ["Al", 0.959, 0.8254, 0.7804], ["O", 0.6166, 0.5197, 0.3431], ["Al", 0.7437, 0.0986, 0.5679], ["Al", 0.5879, 0.4651, 0.7698], ["O", 0.1978, 0.2075, 0.3986], ["Al", 0.0579, 0.6397, 0.8423], ["O", 0.4132, 0.2618, 0.3519], ["O", 0.8015, 0.7177, 0.4], ["O", 0.1651, 0.7656, 0.4571], ["Al", 0.3903, 0.1571, 0.5039], ["O", 0.918, 0.1487, 0.7304], ["Al", 0.7636, 0.685, 0.3245], ["O", 0.6403, 0.6406, 0.4655], ["Al", 0.5755, 0.6393, 0.5272], ["Al", 0.8445, 0.5945, 0.7347], ["Al", 0.192, 0.7197, 0.72], ["Al", 0.4853, 0.7961, 0.589], ["O", 0.2157, 0.024, 0.4906], ["Al", 0.0541, 0.3725, 0.8319], ["Al", 0.2852, 0.4068, 0.747], ["Al", 0.9945, 0.0735, 0.6096], ["O", 0.4776, 0.8997, 0.8993], ["O", 0.4593, 0.5981, 0.314], ["O", 0.3714, 0.4676, 0.3935], ["O", 0.1126, 0.529, 0.8544], ["Al", 0.7646, 0.3371, 0.6408], ["O", 0.1111, 0.6406, 0.7753], ["Al", 0.3752, 0.2565, 0.729], ["Al", 0.7636, 0.6114, 0.4554], ["Al", 0.8157, 0.3998, 0.4627], ["O", 0.4217, 0.4071, 0.767], ["O", 0.8762, 0.0367, 0.2981], ["O", 0.4655, 0.1366, 0.6471], ["O", 0.7751, 0.4928, 0.4234], ["Al", 0.8746, 0.765, 0.5532], ["O", 0.3282, 0.0983, 0.7356], ["O", 0.0431, 0.853, 0.3984], ["O", 0.578, 0.958, 0.5874], ["Al", 0.4129, 0.9171, 0.385], ["H", 0.0587, 0.3604, 0.2263], ["H", 0.4559, 0.7982, 0.2489], ["H", 0.2315, 0.717, 0.2279], ["H", 0.6774, 0.6302, 0.2325], ["H", 0.8815, 0.7642, 0.9028], ["H", 0.8957, 0.4631, 0.8944], ["H", 0.8317, 0.0615, 0.8821], ["H", 0.115, 0.2552, 0.8864]]}, "structure_after_r2scan": {"lattice_angstrom": [[12.271, 0.0, 0.0], [-6.135, 10.627, 0.0], [0.0, 0.0, 25.578]], "sites_fractional": [["Mo", 0.1695, 0.6693, 0.0729], ["Te", 0.8398, 0.3396, 0.0019], ["Te", 0.8394, 0.3379, 0.1412], ["Mo", 0.339, 0.0092, 0.0715], ["Te", 0.0075, 0.6735, 0.0019], ["Te", 0.0059, 0.6719, 0.1441], ["Mo", 0.1707, 0.1693, 0.0719], ["Te", 0.8413, 0.8404, 0.0039], ["Te", 0.8393, 0.8395, 0.1417], ["Mo", 0.3395, 0.5059, 0.071], ["Te", 0.0048, 0.17, 0.0012], ["Te", 0.0049, 0.1701, 0.142], ["Mo", 0.5085, 0.8394, 0.0716], ["Te", 0.1723, 0.5057, 0.0009], ["Te", 0.1726, 0.5029, 0.1417], ["Mo", 0.5069, 0.3379, 0.0715], ["Te", 0.1716, 0.0045, 0.0008], ["Te", 0.1737, 0.0064, 0.1434], ["Mo", 0.6708, 0.6704, 0.0716], ["Te", 0.3384, 0.3372, 0.0016], ["Te", 0.3391, 0.3383, 0.1413], ["Mo", 0.8376, 0.0074, 0.0722], ["Te", 0.5066, 0.673, 0.0003], ["Te", 0.5047, 0.6708, 0.1417], ["Mo", 0.6704, 0.1706, 0.0714], ["Te", 0.3366, 0.8372, 0.0032], ["Te", 0.341, 0.8423, 0.1401], ["Mo", 0.8407, 0.5081, 0.0723], ["Te", 0.5054, 0.172, 0.0003], ["Te", 0.5062, 0.1726, 0.1425], ["Mo", 0.0094, 0.8392, 0.073], ["Te", 0.6733, 0.5053, 0.0014], ["Te", 0.6721, 0.505, 0.142], ["Mo", 0.0072, 0.3374, 0.0712], ["Te", 0.6723, 0.006, 0.001], ["Te", 0.6717, 0.0064, 0.143], ["Al", 0.7881, 0.5714, 0.8428], ["Al", 0.6993, 0.4653, 0.5569], ["O", 0.3732, 0.9774, 0.8152], ["Al", 0.7222, 0.8494, 0.6145], ["O", 0.3118, 0.9828, 0.3915], ["Al", 0.0413, 0.172, 0.4009], ["O", 0.541, 0.3152, 0.7441], ["O", 0.5684, 0.9165, 0.7977], ["O", 0.9263, 0.6752, 0.8042], ["Al", 0.2551, 0.2001, 0.3343], ["O", 0.3113, 0.486, 0.6843], ["Al", 0.9149, 0.8734, 0.425], ["O", 0.6417, 0.2948, 0.3572], ["O", 0.5379, 0.0636, 0.3631], ["O", 0.1437, 0.0792, 0.2984], ["O", 0.2324, 0.8741, 0.726], ["O", 0.794, 0.2716, 0.4253], ["Al", 0.7884, 0.962, 0.3639], ["Al", 0.9176, 0.1995, 0.2976], ["O", 0.6635, 0.1705, 0.7889], ["O", 0.6905, 0.1876, 0.6073], ["O", 0.9951, 0.9265, 0.5865], ["O", 0.0655, 0.133, 0.5442], ["O", 0.5208, 0.7593, 0.5252], ["O", 0.8214, 0.0167, 0.5993], ["O", 0.4915, 0.157, 0.4511], ["O", 0.3441, 0.7077, 0.7253], ["Al", 0.4844, 0.2816, 0.6253], ["O", 0.4902, 0.7103, 0.4176], ["Al", 0.9755, 0.6021, 0.6308], ["O", 0.6852, 0.7947, 0.3423], ["Al", 0.7187, 0.4578, 0.3577], ["O", 0.186, 0.3518, 0.4764], ["O", 0.7346, 0.9035, 0.8785], ["Al", 0.3334, 0.8474, 0.8603], ["Al", 0.3758, 0.6151, 0.3683], ["Al", 0.9471, 0.8447, 0.6581], ["Al", 0.8274, 0.2158, 0.7529], ["Al", 0.2424, 0.9734, 0.7788], ["O", 0.9741, 0.4877, 0.4903], ["O", 0.2752, 0.6901, 0.2522], ["O", 0.5502, 0.7242, 0.8377], ["Al", 0.5293, 0.0494, 0.4845], ["O", 0.1712, 0.7731, 0.8697], ["Al", 0.0454, 0.2551, 0.5153], ["O", 0.0977, 0.9472, 0.7999], ["Al", 0.7019, 0.7363, 0.7246], ["Al", 0.1673, 0.3841, 0.3127], ["O", 0.4166, 0.2536, 0.5634], ["Al", 0.4218, 0.7441, 0.4721], ["O", 0.5774, 0.5033, 0.5545], ["O", 0.9524, 0.8695, 0.4924], ["Al", 0.4169, 0.6588, 0.6758], ["Al", 0.418, 0.3908, 0.5365], ["Al", 0.0782, 0.0003, 0.5255], ["O", 0.9462, 0.7658, 0.7165], ["O", 0.9001, 0.4445, 0.6014], ["O", 0.9609, 0.0092, 0.3802], ["Al", 0.9889, 0.9846, 0.3098], ["O", 0.7302, 0.7617, 0.561], ["O", 0.0529, 0.3219, 0.26], ["Al", 0.1234, 0.6405, 0.5], ["O", 0.3573, 0.7639, 0.3581], ["O", 0.9136, 0.3251, 0.7991], ["O", 0.3466, 0.7243, 0.8247], ["O", 0.9574, 0.1686, 0.4561], ["Al", 0.2593, 0.4823, 0.5249], ["O", 0.416, 0.5264, 0.5051], ["O", 0.8035, 0.7109, 0.8836], ["Al", 0.5786, 0.8731, 0.8638], ["Al", 0.2087, 0.5886, 0.8135], ["O", 0.7964, 0.8064, 0.7837], ["O", 0.4482, 0.8972, 0.4531], ["O", 0.6888, 0.6853, 0.2613], ["Al", 0.2603, 0.3483, 0.6413], ["O", 0.341, 0.6903, 0.6139], ["Al", 0.2233, 0.6784, 0.3163], ["O", 0.771, 0.8934, 0.4306], ["O", 0.3016, 0.3985, 0.5775], ["Al", 0.9948, 0.7428, 0.3429], ["O", 0.1967, 0.4467, 0.794], ["O", 0.7536, 0.074, 0.3859], ["Al", 0.473, 0.7541, 0.7788], ["O", 0.6816, 0.0725, 0.4984], ["O", 0.2897, 0.3485, 0.3051], ["O", 0.7873, 0.8164, 0.6682], ["O", 0.1109, 0.6697, 0.5672], ["Al", 0.1851, 0.9064, 0.4361], ["O", 0.1116, 0.7172, 0.3257], ["Al", 0.5089, 0.0576, 0.6036], ["O", 0.6425, 0.5646, 0.829], ["O", 0.5433, 0.703, 0.7297], ["Al", 0.649, 0.7417, 0.4151], ["Al", 0.8009, 0.1405, 0.4504], ["O", 0.2015, 0.2502, 0.7343], ["Al", 0.2996, 0.3433, 0.4381], ["O", 0.3368, 0.9089, 0.6258], ["O", 0.7988, 0.2292, 0.3035], ["O", 0.8926, 0.5429, 0.8813], ["O", 0.379, 0.3092, 0.6625], ["Al", 0.7072, 0.1887, 0.3594], ["O", 0.4902, 0.9995, 0.7142], ["O", 0.9212, 0.821, 0.3087], ["Al", 0.5806, 0.7319, 0.2853], ["O", 0.2164, 0.5335, 0.3389], ["O", 0.6516, 0.3863, 0.6201], ["Al", 0.6759, 0.3045, 0.7577], ["O", 0.1254, 0.6692, 0.6643], ["O", 0.7189, 0.363, 0.5173], ["O", 0.0415, 0.2459, 0.8718], ["O", 0.5482, 0.8346, 0.2546], ["O", 0.0951, 0.2292, 0.6423], ["O", 0.0136, 0.0113, 0.6746], ["Al", 0.957, 0.3987, 0.5495], ["Al", 0.4466, 0.4458, 0.3377], ["Al", 0.523, 0.0252, 0.7788], ["Al", 0.362, 0.0023, 0.6879], ["O", 0.8901, 0.2324, 0.5398], ["O", 0.9243, 0.7136, 0.6131], ["O", 0.0376, 0.2619, 0.349], ["O", 0.4538, 0.0661, 0.5392], ["Al", 0.6992, 0.7386, 0.8426], ["O", 0.104, 0.4103, 0.5515], ["Al", 0.481, 0.1723, 0.3812], ["O", 0.5601, 0.7503, 0.6316], ["O", 0.817, 0.6151, 0.5205], ["O", 0.2662, 0.6262, 0.4939], ["O", 0.8685, 0.52, 0.683], ["O", 0.7506, 0.4591, 0.7856], ["Al", 0.2336, 0.7478, 0.6129], ["O", 0.7641, 0.2837, 0.7068], ["O", 0.6917, 0.5883, 0.7252], ["O", 0.8459, 0.5946, 0.3281], ["O", 0.3858, 0.2984, 0.4765], ["Al", 0.0474, 0.1542, 0.7072], ["Al", 0.9562, 0.8275, 0.7802], ["O", 0.6154, 0.5185, 0.3437], ["Al", 0.7422, 0.1004, 0.5689], ["Al", 0.5849, 0.4716, 0.7704], ["O", 0.1969, 0.2072, 0.3991], ["Al", 0.0437, 0.6385, 0.8427], ["O", 0.4124, 0.2593, 0.3523], ["O", 0.8017, 0.7169, 0.4003], ["O", 0.1605, 0.768, 0.4624], ["Al", 0.3906, 0.1599, 0.5046], ["O", 0.9122, 0.1488, 0.7292], ["Al", 0.7624, 0.6835, 0.3245], ["O", 0.6386, 0.638, 0.465], ["Al", 0.5776, 0.6421, 0.5272], ["Al", 0.8437, 0.5941, 0.7343], ["Al", 0.2029, 0.7209, 0.7243], ["Al", 0.4867, 0.7991, 0.5863], ["O", 0.2162, 0.0273, 0.491], ["Al", 0.0435, 0.3633, 0.8346], ["Al", 0.2806, 0.4132, 0.7487], ["Al", 0.9943, 0.0756, 0.6097], ["O", 0.4714, 0.8967, 0.8978], ["O", 0.4591, 0.598, 0.314], ["O", 0.3719, 0.468, 0.394], ["O", 0.0904, 0.5171, 0.8614], ["Al", 0.765, 0.3416, 0.6428], ["O", 0.1145, 0.6346, 0.7778], ["Al", 0.3715, 0.2612, 0.73], ["Al", 0.7633, 0.6106, 0.4557], ["Al", 0.8142, 0.3992, 0.4635], ["O", 0.4181, 0.4129, 0.7665], ["O", 0.8741, 0.0348, 0.2988], ["O", 0.4587, 0.1378, 0.6461], ["O", 0.7732, 0.4912, 0.4238], ["Al", 0.8787, 0.7653, 0.5534], ["O", 0.319, 0.1003, 0.7342], ["O", 0.0429, 0.8526, 0.3987], ["O", 0.5763, 0.9609, 0.5877], ["Al", 0.4107, 0.9163, 0.3855], ["H", 0.0562, 0.3593, 0.2264], ["H", 0.4583, 0.8018, 0.2499], ["H", 0.2444, 0.7294, 0.2285], ["H", 0.6802, 0.6325, 0.2318], ["H", 0.871, 0.7711, 0.9052], ["H", 0.8824, 0.4668, 0.8967], ["H", 0.8096, 0.9859, 0.8794], ["H", 0.1171, 0.2476, 0.8824]]}, "definitions": "The barrier for holes is the channel's valence edge less the insulator's, and that for electrons is the insulator's conduction edge less the channel's. By our own rule, the glass's valence edge passes over one filled level for every 20 anions, which in oxides usually puts it 0.2 to 0.7 eV under the highest, and with nitrogen can put it further. Its conduction edge passes over up to as many empty levels that are spread over fewer than ten atoms.", "run_times": ["r²SCAN and HSE06 on the channel in our DFT code, 2 runs (3 to 12 atoms): 17 to 235 s each on 16 vCPUs (AMD EPYC, Intel Xeon).", "melt, quench and vibrations of the glass with PET-MAD, 6 runs (125 atoms): 1,840 to 2,189 s each on 4 vCPUs (Intel Xeon).", "r²SCAN relaxation of the glass in our DFT code, 6 runs (125 atoms): 111 to 282 s each on 16 vCPUs (AMD EPYC, Intel Xeon).", "levels of the glass in our DFT code, once with HSE06 and twice with dielectric-dependent PBE0, 6 runs (125 atoms): 141 to 354 s each on 16 vCPUs (AMD EPYC, Intel Xeon).", "melt and quench of the film with PET-MAD, 16 runs (182 atoms): 1,233 to 3,356 s each on 4 vCPUs (AMD EPYC, Intel Xeon).", "relaxation of the sheet on the film with PET-MAD and D3, 16 runs (218 atoms): 474 to 2,019 s each on 4 vCPUs (AMD EPYC, Intel Xeon).", "r²SCAN+rVV10 relaxation of the stack in our DFT code, 16 runs (218 atoms): 85 to 176 s each on 16 vCPUs (AMD EPYC, Intel Xeon)."]}